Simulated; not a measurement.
{"material": "amorphous Si₆₆B₃₄ oxynitride with 39% N", "nominal_atomic_percent": {"B": 13.43, "N": 23.59, "O": 36.9, "Si": 26.07}, "how_its_cells_were_made": "The learned potential PET-MAD-S 1.6 cooled 6 melts of about 99 atoms (starting temperature 3900 to 4400 K) at 110 to 120 K/ps, with its pressure corrected to DFT's, to 45% of their starting temperature, and then to 300 K in a few ps. VASP, in r²SCAN+rVV10 without spin, then relaxed each glass's atoms and volume at 0 K. Springs kept the hot anions from pairing. So fast a quench leaves more disorder than a real glass has, and the composition may really crystallise or unmix.", "cell": "Number 5 of 6. One cell's values scatter about the glass's.", "atoms_in_the_cell": {"B": 13, "N": 23, "O": 35, "Si": 25}, "structure": {"method": "A learned potential's quench, last relaxed in r²SCAN+rVV10 by our DFT code.", "cubic_cell_side_angstrom": 10.39, "positions_angstrom": {"B": [[3.07, 3.31, 7.91], [9.12, 9.58, 8.17], [2.69, 5.72, 6.73], [5.32, 10.23, 5.48], [3.02, 2.48, 2.37], [4.86, 7.08, 4.15], [5.08, 2.64, 6.93], [4.43, 7.73, 2.45], [7.06, 3.93, 7.46], [5.14, 3.2, 1.24], [5.5, 5.36, 10.33], [9.53, 2.6, 0.48], [10.31, 8.58, 6.19]], "N": [[9.71, 5.97, 0.56], [9.23, 9.43, 6.62], [5.8, 7.53, 3.06], [3.62, 7.69, 3.73], [3.75, 2.2, 7.15], [6.07, 7.31, 7.34], [2.69, 3.24, 9.29], [4.63, 4.48, 0.73], [2.15, 8.42, 9.62], [8.8, 2.05, 1.67], [8.05, 1.37, 5.46], [2.42, 0.48, 0.04], [4.89, 8.91, 8.82], [2.3, 3.18, 1.35], [6.05, 3.01, 7.97], [10.15, 9.9, 9.02], [2.03, 5.78, 0.05], [6.29, 2.74, 0.56], [6.36, 9.9, 6.36], [2.6, 10.33, 8.04], [3.91, 10.07, 5.51], [3.13, 6.89, 7.5], [4.47, 2.31, 2.22]], "O": [[7.79, 9.21, 8.55], [5.04, 6.22, 5.16], [1.13, 8.56, 6.83], [3.0, 4.46, 7.16], [3.81, 7.61, 1.25], [10.24, 2.79, 6.47], [5.53, 2.73, 5.63], [10.26, 1.13, 4.17], [5.78, 0.66, 4.27], [7.82, 9.27, 4.17], [9.25, 3.43, 4.14], [4.07, 10.02, 2.76], [1.71, 1.11, 5.79], [8.69, 7.47, 2.53], [10.2, 7.71, 5.13], [0.28, 2.1, 10.36], [9.82, 5.32, 6.12], [8.35, 3.85, 7.83], [4.9, 1.04, 9.39], [4.8, 6.12, 9.44], [8.07, 4.7, 2.18], [6.89, 2.8, 3.42], [7.52, 1.13, 9.72], [1.85, 5.88, 5.64], [8.89, 3.66, 10.29], [0.2, 5.89, 3.44], [1.04, 7.67, 1.7], [6.72, 4.84, 6.52], [0.43, 6.85, 8.51], [6.48, 0.38, 1.81], [6.88, 5.49, 10.36], [0.29, 4.44, 8.6], [1.74, 9.72, 3.87], [7.53, 6.82, 4.94], [2.38, 1.85, 3.39]], "Si": [[3.29, 9.3, 4.05], [0.35, 6.17, 5.05], [2.96, 4.35, 0.24], [1.74, 7.73, 8.08], [4.61, 7.25, 8.3], [7.98, 10.01, 5.63], [10.11, 6.76, 2.1], [9.82, 4.16, 7.25], [7.48, 7.77, 3.59], [1.92, 2.12, 0.03], [5.15, 0.79, 2.65], [3.0, 0.73, 6.65], [9.53, 2.18, 5.15], [0.47, 5.7, 9.65], [1.35, 9.99, 9.31], [6.66, 2.01, 4.79], [7.37, 1.45, 0.94], [3.79, 10.24, 9.27], [6.43, 6.32, 6.02], [8.29, 5.0, 0.6], [6.36, 8.93, 7.85], [1.44, 0.87, 4.24], [8.34, 3.25, 2.83], [6.16, 2.04, 9.38], [2.27, 7.41, 0.63]]}}, "density": {"method": "The volume that VASP's r²SCAN+rVV10 gave after the learned potential's quench.", "known_error": "It was 4% from the measured density (root mean square) in 45 oxide glasses and dense films.", "g_per_cm3": 2.55}, "thermal_conductivity": {"method": "Calculated by the harmonic theory of Allen and Feldman, in r²SCAN+rVV10 without spin, by our plane-wave PAW DFT code. That relaxed the cell's atoms again at its volume, to 0.003 eV/Å, and found its force constants by perturbation theory, at 500 eV and Γ. They were interpolated to 4×4×4 wavevectors, with the long-ranged forces of the Born charges. A mode's diffusivity sums its couplings to the others by the heat flux, and we gave that sum's delta function a Gaussian's standard deviation of 2 meV, which is four spacings of the lower half of the modes. The modes have Bose–Einstein statistics, and the structure is frozen at every temperature. Anharmonicity, the long free paths of sound waves, any electrons' heat and a film's interfaces are left out.", "known_error": "It usually reads low, and it failed its check on films. For about 55 bulk oxide glasses at room temperature, it gave a median 0.8 of the measured value, and 0.65 to 1.1 for eight in ten. About a quarter of those were measured as diffusivities, which we multiplied by our own heat capacities. For 19 oxide and nitride films the median was 0.8 too, but that range was 0.5 to 1.6, and it predicted the changes between one laboratory's films no better than assuming none. In–Zn and In–Ga–Zn oxides read 0.45 to 0.75, and no oxide of Hf or Zr could be checked. Other temperatures are nearly unchecked, and the cold values can be much lower still, as Si₃N₄'s was at 100 K.", "at_300_k_w_per_m_k": 1.01, "along_x_y_and_z_at_300_k_w_per_m_k": [1.15, 0.881, 1.0], "by_temperature_w_per_m_k": {"100 K": 0.421, "150 K": 0.637, "200 K": 0.797, "250 K": 0.918, "300 K": 1.01, "400 K": 1.14, "500 K": 1.23, "600 K": 1.29}}, "dielectric_response": {"method": "Perturbation theory in r²SCAN+rVV10 by our DFT code, on a shifted 2×2×2 mesh, with the ions' part from the harmonic modes at Γ. One soft mode can dominate that part in a cell.", "known_error": "These weren't themselves checked against measurements. In 356 oxide cells both constants were a median 2% above those of a method in VASP, whose static constant erred by about 25% against measured oxides. That one was 1.6 to 1.8 times too high for five of nine films with much La or Zr, and only 0.4 to 0.6 of the four highest measured constants, those of Nb₂O₅, SrTa₂O₆, LaLuO₃ and a bismuth borate.", "electronic_dielectric_constant": 2.91, "static_dielectric_constant": 5.41, "mean_born_charges_e": {"B": 2.2, "N": -2.07, "O": -1.78, "Si": 3.26}}, "run_times": ["r²SCAN+rVV10 relaxation, perturbation theory with a field and Allen–Feldman sums in our DFT code (96 atoms): 349 s on 16 vCPUs (AMD EPYC)."]}